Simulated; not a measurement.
{"material": "amorphous La₀.₉Tm₀.₁O₁.₅ on AlGaAs₂", "family": "amorphous insulators on silicon, germanium and other cubic channels", "design": {"channel": "AlGaAs2", "host": "La", "guest": "Tm", "share": 0.1, "nitrogen": 0}, "what": "one cell of amorphous La₀.₉Tm₀.₁O₁.₅", "formula": "La34Tm4O57", "method": "Quenched from the melt with the learned potential PET-MAD, which also gave the vibrations, and relaxed with its cell in r²SCAN (our DFT code). The gap with vibrations is from one snapshot, so its difference from the gap at rest is noisy. A gap is at Γ. It passes over one filled level for every 20 anions, and up to as many empty ones that are spread over fewer than ten atoms. The optical permittivity is from r²SCAN in VASP.", "check_against_measurements": {"summary": "This method failed its check, against internal photoemission from one group on 12 channels and photoemission from seven groups on silicon. Between channels, a change in the insulator's conduction edge over the channel's valence edge was 0.68 eV off (root mean square), where 0.5 was allowed and predicting no change gives 0.70. A change of insulator was 0.69 eV off for electrons, against 0.64, and 0.87 for holes, against 0.92. Without silica, both were about twice as far off as predicting no change. Against internal photoemission, the conduction edges of insulators other than silica lay 0.5 eV too low on silicon, on average, and 0.5 eV too high on germanium. Barriers for holes were 0.7 eV too high on average, and Al₂O₃'s and HfO₂'s on silicon 0.9 to 2.3 eV too high. Nine of the alloy channels weren't compared, SiGe among them. The channel's gap, which the barrier for electrons subtracts, is unchecked, as are the density, the permittivity and the bonds.", "properties": {}}, "known_limit": "Where our DFT code holds a lanthanide's 4f shell in the core, it uses pslibrary's PAW files with an added f projector. That projector was set by agreement with VASP, so a repeat in VASP isn't wholly independent.", "caveats": ["The learned potential treated Tm as Lu. DFT has Tm with its 4f shell in the core, so the edges leave out any 4f levels.", "By our own rule, a cell is partly crystallised if its cations' strongest Bragg peak is over half a perfect crystal's. Glassy ones have 0.15 to 0.4 of it, and some lie between.", "The hybrid's gaps of these glasses can miss those of real films by about 2 eV either way. Silica's is 9.9 eV against a measured 8.9 (Afanas'ev and Stesmans, 2000)."], "quench_ps": 14.1, "partly_crystallised": false, "density_g_cm3": 6.02, "optical_permittivity_zz": 4.003, "gap_ev": {"r2scan": 3.416, "hse06": 4.397, "dielectric_dependent_pbe0": 5.131, "dielectric_dependent_pbe0_with_vibrations": 4.939}, "cations": {"La": {"anions_around": 6.059, "median_bond_angstrom": 2.442}, "Tm": {"anions_around": 5.25, "median_bond_angstrom": 2.206}}, "largest_force_left_ev_angstrom": 0.045, "structure_from_learned_potential": {"lattice_angstrom": [[11.962, 0.0, 0.0], [0.0, 11.962, 0.0], [0.0, 0.0, 11.962]], "sites_fractional": [["O", 0.8364, 0.3015, 0.6886], ["La", 0.4918, 0.7222, 0.017], ["Tm", 0.1634, 0.2698, 0.9567], ["O", 0.0932, 0.2647, 0.3657], ["La", 0.9557, 0.4192, 0.7976], ["La", 0.9846, 0.0555, 0.9897], ["O", 0.9045, 0.3781, 0.1975], ["O", 0.149, 0.3851, 0.0955], ["O", 0.9919, 0.2481, 0.9237], ["O", 0.9423, 0.759, 0.5778], ["La", 0.8146, 0.292, 0.0413], ["O", 0.6615, 0.9888, 0.389], ["La", 0.5644, 0.1527, 0.0279], ["O", 0.3709, 0.0009, 0.6912], ["La", 0.0537, 0.8503, 0.411], ["La", 0.7742, 0.8997, 0.5268], ["La", 0.7654, 0.6161, 0.9475], ["O", 0.1294, 0.2145, 0.6062], ["La", 0.201, 0.5537, 0.9989], ["O", 0.9415, 0.714, 0.3113], ["La", 0.9371, 0.8156, 0.7763], ["La", 0.153, 0.647, 0.626], ["O", 0.6127, 0.2361, 0.8431], ["O", 0.6677, 0.0562, 0.1546], ["O", 0.4149, 0.5486, 0.3448], ["O", 0.1689, 0.9641, 0.9272], ["O", 0.4238, 0.0682, 0.1267], ["O", 0.4107, 0.0437, 0.4063], ["Tm", 0.2361, 0.7988, 0.8747], ["O", 0.6433, 0.3165, 0.1319], ["La", 0.959, 0.292, 0.521], ["O", 0.1333, 0.6241, 0.1729], ["O", 0.4232, 0.7825, 0.8444], ["O", 0.4851, 0.769, 0.6073], ["O", 0.3151, 0.7985, 0.0603], ["O", 0.7861, 0.2126, 0.4218], ["O", 0.725, 0.7322, 0.4491], ["O", 0.8805, 0.6177, 0.1176], ["La", 0.4507, 0.4203, 0.5038], ["La", 0.5436, 0.9059, 0.75], ["La", 0.4374, 0.6127, 0.7341], ["La", 0.291, 0.6941, 0.261], ["O", 0.9668, 0.0167, 0.7851], ["O", 0.3797, 0.2448, 0.5537], ["O", 0.5869, 0.9804, 0.9223], ["La", 0.4465, 0.1853, 0.7386], ["O", 0.8622, 0.6015, 0.756], ["La", 0.5168, 0.472, 0.1896], ["La", 0.5233, 0.9533, 0.2524], ["O", 0.0529, 0.4584, 0.627], ["O", 0.1796, 0.9913, 0.515], ["O", 0.1485, 0.4181, 0.8575], ["O", 0.3059, 0.5279, 0.592], ["O", 0.6273, 0.8256, 0.1327], ["O", 0.5888, 0.5854, 0.8544], ["La", 0.775, 0.1137, 0.764], ["La", 0.2289, 0.3669, 0.6879], ["O", 0.087, 0.7167, 0.941], ["O", 0.887, 0.4592, 0.4331], ["O", 0.6556, 0.5486, 0.3181], ["La", 0.545, 0.6667, 0.4479], ["O", 0.7916, 0.099, 0.9548], ["O", 0.6136, 0.5237, 0.5843], ["O", 0.3802, 0.5762, 0.0955], ["Tm", 0.0572, 0.2667, 0.1953], ["La", 0.2386, 0.1577, 0.4475], ["La", 0.9941, 0.5328, 0.2678], ["O", 0.8844, 0.931, 0.1321], ["Tm", 0.7313, 0.9328, 0.0263], ["O", 0.149, 0.8299, 0.7183], ["O", 0.5523, 0.3185, 0.3739], ["O", 0.6071, 0.0884, 0.6469], ["La", 0.1601, 0.0377, 0.7234], ["O", 0.6299, 0.5994, 0.0964], ["La", 0.826, 0.0603, 0.279], ["O", 0.2577, 0.6269, 0.8045], ["La", 0.2539, 0.9813, 0.1057], ["O", 0.1449, 0.146, 0.0908], ["O", 0.923, 0.1627, 0.1499], ["O", 0.2134, 0.7378, 0.4604], ["O", 0.4377, 0.8004, 0.3459], ["La", 0.5737, 0.1462, 0.4656], ["La", 0.7454, 0.6983, 0.2362], ["La", 0.8298, 0.5987, 0.5596], ["La", 0.346, 0.8881, 0.5163], ["O", 0.7931, 0.4276, 0.9074], ["La", 0.7389, 0.3691, 0.3238], ["O", 0.8331, 0.8044, 0.944], ["O", 0.7561, 0.9079, 0.7175], ["O", 0.9151, 0.9813, 0.4316], ["O", 0.4562, 0.3888, 0.7189], ["La", 0.0064, 0.7743, 0.1077], ["O", 0.15, 0.8694, 0.2358], ["La", 0.6499, 0.4131, 0.7606], ["O", 0.2659, 0.2061, 0.8207]]}, "structure_after_r2scan": {"lattice_angstrom": [[11.713, -0.026, 0.076], [-0.026, 12.291, -0.12], [0.076, -0.12, 12.092]], "sites_fractional": [["O", 0.836, 0.3024, 0.6848], ["La", 0.5009, 0.7368, 0.024], ["Tm", 0.1629, 0.272, 0.9496], ["O", 0.0938, 0.2534, 0.3589], ["La", 0.9566, 0.4191, 0.7908], ["La", 0.9852, 0.0575, 0.9892], ["O", 0.9078, 0.3814, 0.1872], ["O", 0.1553, 0.3852, 0.0911], ["O", 0.9884, 0.2523, 0.919], ["O", 0.9285, 0.76, 0.5763], ["La", 0.8135, 0.2913, 0.0347], ["O", 0.6624, 0.9895, 0.3874], ["La", 0.5623, 0.1495, 0.038], ["O", 0.3657, 0.9972, 0.7], ["La", 0.0501, 0.8465, 0.4157], ["La", 0.7593, 0.8939, 0.5236], ["La", 0.7726, 0.6152, 0.9461], ["O", 0.1283, 0.2151, 0.5992], ["La", 0.204, 0.5494, 0.9992], ["O", 0.9427, 0.7145, 0.3109], ["La", 0.9253, 0.824, 0.7664], ["La", 0.1529, 0.6389, 0.6175], ["O", 0.6096, 0.2322, 0.8454], ["O", 0.6677, 0.0558, 0.1575], ["O", 0.4121, 0.5489, 0.3368], ["O", 0.1478, 0.926, 0.9663], ["O", 0.4179, 0.0817, 0.1399], ["O", 0.4092, 0.0403, 0.4102], ["Tm", 0.2215, 0.7942, 0.8585], ["O", 0.6371, 0.3209, 0.129], ["La", 0.9598, 0.297, 0.5117], ["O", 0.1398, 0.6283, 0.1696], ["O", 0.4114, 0.7801, 0.8563], ["O", 0.487, 0.7696, 0.6186], ["O", 0.3791, 0.8347, 0.1403], ["O", 0.7936, 0.2147, 0.4124], ["O", 0.7172, 0.7254, 0.4495], ["O", 0.8838, 0.6221, 0.1141], ["La", 0.4579, 0.417, 0.5011], ["La", 0.5359, 0.9074, 0.7611], ["La", 0.4414, 0.6152, 0.7364], ["La", 0.2967, 0.7044, 0.264], ["O", 0.9681, 0.0203, 0.7837], ["O", 0.3822, 0.2449, 0.5516], ["O", 0.5759, 0.9646, 0.9382], ["La", 0.4472, 0.1843, 0.7356], ["O", 0.8633, 0.5939, 0.7509], ["La", 0.5146, 0.4815, 0.1804], ["La", 0.5169, 0.9477, 0.2512], ["O", 0.0589, 0.4554, 0.6208], ["O", 0.1791, 0.9931, 0.516], ["O", 0.154, 0.4159, 0.8523], ["O", 0.3152, 0.5276, 0.5851], ["O", 0.6428, 0.8275, 0.1429], ["O", 0.5922, 0.5806, 0.853], ["La", 0.7762, 0.117, 0.7637], ["La", 0.2344, 0.3663, 0.6826], ["O", 0.0974, 0.6999, 0.947], ["O", 0.889, 0.4607, 0.427], ["O", 0.6534, 0.5421, 0.3146], ["La", 0.5354, 0.6589, 0.4529], ["O", 0.7854, 0.0961, 0.9524], ["O", 0.6142, 0.5211, 0.5894], ["O", 0.3794, 0.5958, 0.087], ["Tm", 0.0581, 0.2692, 0.1904], ["La", 0.2414, 0.1541, 0.4427], ["La", 0.9937, 0.5387, 0.2561], ["O", 0.895, 0.938, 0.125], ["Tm", 0.7342, 0.9325, 0.0287], ["O", 0.1354, 0.8319, 0.7142], ["O", 0.5577, 0.3119, 0.3788], ["O", 0.6055, 0.0888, 0.6449], ["La", 0.1534, 0.0464, 0.707], ["O", 0.6303, 0.6068, 0.0954], ["La", 0.8288, 0.0588, 0.2794], ["O", 0.2496, 0.6303, 0.7839], ["La", 0.2507, 0.985, 0.1195], ["O", 0.1462, 0.1497, 0.0805], ["O", 0.9191, 0.1676, 0.1482], ["O", 0.215, 0.7401, 0.4636], ["O", 0.4486, 0.8006, 0.3679], ["La", 0.5773, 0.1439, 0.4627], ["La", 0.7444, 0.6961, 0.2405], ["La", 0.8239, 0.5956, 0.5572], ["La", 0.3489, 0.8879, 0.5215], ["O", 0.7946, 0.4286, 0.9078], ["La", 0.7403, 0.3664, 0.316], ["O", 0.8298, 0.8031, 0.9385], ["O", 0.7497, 0.9143, 0.7171], ["O", 0.9065, 0.9711, 0.4312], ["O", 0.4529, 0.3852, 0.7213], ["La", 0.014, 0.7788, 0.1039], ["O", 0.1494, 0.8684, 0.2415], ["La", 0.6482, 0.4112, 0.7656], ["O", 0.2583, 0.2, 0.8112]]}, "run_times": ["r²SCAN and HSE06 on the channel's crystal in our DFT code (8 atoms): 41 s on 16 vCPUs (AMD EPYC).", "melt, quench and vibrations of the glass with PET-MAD, 6 runs (95 atoms): 990 to 1,668 s each on 4 vCPUs (AMD EPYC, Intel Xeon).", "r²SCAN relaxation of the glass in our DFT code, 6 runs (95 atoms): 172 to 1,456 s each on 16 vCPUs (AMD EPYC, Intel Xeon).", "levels of the glass in our DFT code, once with HSE06 and twice with dielectric-dependent PBE0, 6 runs (95 atoms): 275 to 495 s each on 16 vCPUs (AMD EPYC, Intel Xeon).", "melt and quench of the insulator on the channel with PET-MAD, 10 runs (220 atoms): 492 to 1,166 s each on 16 vCPUs (AMD EPYC, Intel Xeon).", "r²SCAN relaxation of the stack in our DFT code, 10 runs (220 atoms): 289 to 1,068 s each on 16 vCPUs (AMD EPYC, Intel Xeon)."]}